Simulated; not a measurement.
{"formula": "GaAs", "crystal": "GaAs", "space_group": "F-43m", "property": "how much a point defect lowers the lattice thermal conductivity", "of": {"defect": "Sb on Ga's site", "site": "4a (0, 0, 0)", "charge": 1, "unpaired_electrons": 1, "guest's_distance_from_that_site_in_r²SCAN_Å": 0.0, "masses_amu": {"Sb": 121.8, "Ga": 69.7}, "1e20_per_cm3_as_percent_of_the_atoms": 0.23}, "series": ["Defects on Ga's site in GaAs, at a charge of +1, as scatterers of heat", "Sb on Ga's site in GaAs, at each charge, as a scatterer of heat", "Sb on Ga's site in different crystals, at a charge of +1, as a scatterer of heat"], "method": {"programs": "VASP 6.6.1 for the forces, phono3py 4.13 for three-phonon scattering and the Boltzmann equation, FourPhonon 1.3 for four-phonon scattering, and our own scripts for the sum over the three lowest branches, isotope scattering (by Tamura's formula), relaxations, force constants and T-matrix", "steps": ["The defect's spin and starting structure were taken from a separate search of ours in VASP, among several structures. By that search's energies in r²SCAN, set against HSE06's band edges, this is its stable charge for Fermi levels from 0.65 to 1.1 eV above the valence-band top, in a gap of 1.36 eV.", "It was relaxed in r²SCAN in supercells of 64 and 216 sites, and from r²SCAN's structure in HSE06 and in PBEsol in 64, each at that method's own lattice constants, in a uniform background charge, with its spin held. Since one k-point can distort a defect in the small supercell, r²SCAN relaxed it there with 4 symmetric ones, and the force that one alone then leaves was taken out of the other two methods' relaxations. Its distances and stretching constants are given for the large supercell in r²SCAN, and for the small one in the other two. ", "In each of those, force constants were calculated for the guest and its first neighbours, and for any far-moved or spin-bearing atoms and their neighbours, by moves of ±0.02 Å, with symmetry used for equivalent atoms. In r²SCAN's small supercell that was done for the nearest 17 atoms, out to about the second neighbours, and every method takes the outer ones' part from there. HSE06 and PBEsol take the change from the small supercell to the large one from r²SCAN. Further out, to about 11 Å, the change in the force constants comes from the defect's strain and the pure crystal's third-order constants.", "Each phonon's rate of scattering is the T-matrix's, which holds to all orders for one defect in an endless crystal (after Mingo and others, 2010). It's averaged over the defect's orientations, multiplied by the concentration, and added to the phonon's other rates. A rate that is given for a frequency is a weighted mean over the phonons within about 12% of it, each scaled to it as the fourth power (or within about 20% and as the square, for the pure crystal's). So near a sharp resonance it can be far from the rate at that very frequency. Mass and bonds interfere, so their separate parts don't add up to the whole. A resonance here is a frequency at which one scattering channel's phase shift rises through an odd multiple of π/2, where that channel scatters as strongly as it can. It may be sharp or very broad, and is counted only if the shift goes on by at least 0.1π before it falls back. The shifts are found with the crystal's spectrum smoothed over about 0.2% of its highest frequency, so a resonance that needs a sharper feature of that spectrum, such as a flat band's edge, isn't counted. In 200 tests on coarser grids of frequencies and wavevectors, 96% gave the same result within 3%. In the others the lowest resonance moved by up to 60%, or was found on only one grid.", "The pure crystal was relaxed in each method, at 0 K and with no thermal expansion. HSE06's was relaxed in r²SCAN with the hybrid's change in the forces and stress added, as found in a supercell of 64 atoms.", "Its harmonic force constants come from moving each atom by ±0.02 Å, in r²SCAN in a supercell of 216 atoms. HSE06's and PBEsol's are those, plus the method's own difference from r²SCAN in 64 atoms. Each supercell has one k-point, away from Γ, and a cutoff of 420 eV. The host's Ga has its d shell in the PAW core. The dipoles' long-range part has VASP's Born charges in PBEsol, and the electronic permittivity in r²SCAN from our DFT code. It's multiplied by 1.01 in HSE06 and 0.88 in PBEsol, as fitted to their distant force constants.", "Its third- and fourth-order constants were fitted to the forces in small, randomly shaken supercells, in r²SCAN and in PBEsol. HSE06 has no fit of its own. It takes r²SCAN's, with the third order multiplied by 1.03, the ratio of the two methods' cubic forces in one shaken supercell.", "The conductivity is the lattice's alone, with three-phonon, four-phonon and natural isotope scattering, and is a mean over directions unless one is named. Relaxation times were summed over a mesh of 29,791 wavevectors, except in the three lowest branches, which our own script summed over 6,000 distinct ones that crowd towards Γ. There the three- and four-phonon rates are interpolated, with the three-phonon ones near Γ calculated on meshes two and four times as fine. For longer waves than were calculated, both are taken to fall as the square of the frequency. What the full solution of the Boltzmann equation adds to the relaxation times' result was taken from a mesh of 9,261 wavevectors, and the tunnelling between branches was added."], "known_error": "This method missed our pass mark against measurements at 300 K. For 11 impurities that give few free carriers, r²SCAN's added thermal resistivity is typically off by a factor of 1.6, either way, where the mark was 1.5. The worst three are off by 2.5 to 3, and the conductivity itself typically by 22%. Of 21 pairs of their samples that differ clearly, 15 are in the right order. A twelfth impurity gave no result. It's much worse for dopants that give free carriers. For five in Si, 3C-SiC and GaN, the measured added resistivity is typically four times r²SCAN's, and can be far more, probably because the carriers' own scattering is left out. So these values aren't those of a crystal with that many free carriers. The change in the force constants is cut off beyond the nearest atoms, in every method alike. Against r²SCAN's own forces for a frozen sound wave, on ten dopants, that put the bonds' part of the scattering off by about 10% in the middle of the acoustic band, and by a typical factor of 1.5 (2.7 at worst) at the lowest frequencies tested, either way. Against published calculations of 12 defects, r²SCAN's added resistivity is within 40% for nine. For three shallow dopants it's about two to four times smaller than theirs, which we haven't explained."}, "results": {"r²SCAN": {"mean_conductivity_at_300_K_without_free_carriers_W_per_m_K": {"pure": 43.2, "1e17 per cm³": 42.9, "1e18 per cm³": 41.3, "1e19 per cm³": 34.2, "1e20 per cm³": 20.4, "1e21 per cm³": 7.95}, "defects_per_cm3_that_lower_it_by": {"a tenth": 3e+18, "half": 8.4e+19}, "with_1e20_defects_per_cm3": {"fall_at_300_K_percent": 53, "added_thermal_resistivity_at_300_K_m_K_per_kW": 26, "conductivity_at_300_K_with_part_of_the_scattering_W_per_m_K": {"the change of mass alone": 35.7, "the change of the bonds alone": 21.3}, "other_conductivities_W_per_m_K": {"at 200 K": {"pure": 70.5, "with_defects": 27.6}, "at 400 K": {"pure": 30.7, "with_defects": 16.3}, "at 600 K": {"pure": 19.0, "with_defects": 11.6}, "with boundaries that limit free paths to 20 nm, at 300 K": {"pure": 7.19, "with_defects": 5.47}, "with boundaries that limit free paths to 100 nm, at 300 K": {"pure": 16.6, "with_defects": 9.88}, "with boundaries that limit free paths to 1000 nm, at 300 K": {"pure": 31.2, "with_defects": 14.4}}, "below_which_half_of_the_heat_is_carried_by_relaxation_times_at_300_K": {"frequency_THz": {"pure": 1.8}, "free_path_nm": {"pure": 190}}, "mean_scattering_rates_of_phonons_at_300_K_per_ns": {"0.5 THz": {"by_their_mass_alone": 0.0064, "in_the_pure_crystal": 2.2}, "1 THz": {"by_their_mass_alone": 0.14, "in_the_pure_crystal": 4.8}, "1.5 THz": {"by_their_mass_alone": 1.6, "in_the_pure_crystal": 9.0}, "2 THz": {"by_their_mass_alone": 16, "in_the_pure_crystal": 30}, "3 THz": {"in_the_pure_crystal": 49}, "4 THz": {"by_their_mass_alone": 2.5}}}, "lowest_resonance": {"frequency_THz": 1.4}, "the_guest's_neighbours": [{"to": "4 As", "distance_Å": 2.69, "stretching_constant_eV_per_Å2": 4.9}], "Ga's_neighbours_in_the_pure_crystal": [{"to": "4 As", "distance_Å": 2.46, "stretching_constant_eV_per_Å2": 5.9}], "principal_stiffnesses_against_moving_that_atom_alone_eV_per_Å2": {"Sb": [9.5, 9.5, 9.5], "Ga in the pure crystal": [9.6, 9.6, 9.6]}}, "HSE06": {"mean_conductivity_at_300_K_without_free_carriers_W_per_m_K": {"pure": 46.9, "1e17 per cm³": 46.7, "1e18 per cm³": 44.8, "1e19 per cm³": 36.7, "1e20 per cm³": 21.7, "1e21 per cm³": 8.32}, "defects_per_cm3_that_lower_it_by": {"a tenth": 2.8e+18, "half": 7.8e+19}, "with_1e20_defects_per_cm3": {"fall_at_300_K_percent": 54, "added_thermal_resistivity_at_300_K_m_K_per_kW": 25, "conductivity_at_300_K_with_part_of_the_scattering_W_per_m_K": {"the change of mass alone": 38.5, "the change of the bonds alone": 22.7}, "other_conductivities_W_per_m_K": {"at 200 K": {"pure": 76.5, "with_defects": 29.2}, "at 400 K": {"pure": 33.4, "with_defects": 17.3}, "at 600 K": {"pure": 20.8, "with_defects": 12.4}, "with boundaries that limit free paths to 20 nm, at 300 K": {"pure": 7.42, "with_defects": 5.62}, "with boundaries that limit free paths to 100 nm, at 300 K": {"pure": 17.3, "with_defects": 10.2}, "with boundaries that limit free paths to 1000 nm, at 300 K": {"pure": 33.3, "with_defects": 15.1}}, "below_which_half_of_the_heat_is_carried_by_relaxation_times_at_300_K": {"frequency_THz": {"pure": 1.8}, "free_path_nm": {"pure": 220}}, "mean_scattering_rates_of_phonons_at_300_K_per_ns": {"0.5 THz": {"by_their_mass_alone": 0.0061, "in_the_pure_crystal": 1.9}, "1 THz": {"by_their_mass_alone": 0.13, "in_the_pure_crystal": 4.4}, "1.5 THz": {"by_their_mass_alone": 1.4, "in_the_pure_crystal": 7.9}, "2 THz": {"by_their_mass_alone": 15, "in_the_pure_crystal": 27}, "3 THz": {"in_the_pure_crystal": 50}, "4 THz": {"by_their_mass_alone": 2.3, "in_the_pure_crystal": 70}}}, "lowest_resonance": {"frequency_THz": 1.5}, "the_guest's_neighbours": [{"to": "4 As", "distance_Å": 2.66, "stretching_constant_eV_per_Å2": 5.4}], "Ga's_neighbours_in_the_pure_crystal": [{"to": "4 As", "distance_Å": 2.45, "stretching_constant_eV_per_Å2": 6.1}], "principal_stiffnesses_against_moving_that_atom_alone_eV_per_Å2": {"Sb": [10.0, 10.0, 10.0], "Ga in the pure crystal": [10.0, 10.0, 10.0]}}, "PBEsol": {"mean_conductivity_at_300_K_without_free_carriers_W_per_m_K": {"pure": 36.9, "1e17 per cm³": 36.8, "1e18 per cm³": 35.8, "1e19 per cm³": 30.7, "1e20 per cm³": 19.6, "1e21 per cm³": 8.7}, "defects_per_cm3_that_lower_it_by": {"a tenth": 4.5e+18, "half": 1.2e+20}, "with_1e20_defects_per_cm3": {"fall_at_300_K_percent": 47, "added_thermal_resistivity_at_300_K_m_K_per_kW": 24, "conductivity_at_300_K_with_part_of_the_scattering_W_per_m_K": {"the change of mass alone": 30.9, "the change of the bonds alone": 20.6}, "other_conductivities_W_per_m_K": {"at 200 K": {"pure": 61.0, "with_defects": 27.5}, "at 400 K": {"pure": 26.2, "with_defects": 15.4}, "at 600 K": {"pure": 16.1, "with_defects": 10.7}, "with boundaries that limit free paths to 20 nm, at 300 K": {"pure": 6.14, "with_defects": 4.82}, "with boundaries that limit free paths to 100 nm, at 300 K": {"pure": 13.6, "with_defects": 8.64}, "with boundaries that limit free paths to 1000 nm, at 300 K": {"pure": 25.8, "with_defects": 13.2}}, "below_which_half_of_the_heat_is_carried_by_relaxation_times_at_300_K": {"frequency_THz": {"pure": 1.6}, "free_path_nm": {"pure": 250}}, "mean_scattering_rates_of_phonons_at_300_K_per_ns": {"0.5 THz": {"by_their_mass_alone": 0.008, "in_the_pure_crystal": 1.9}, "1 THz": {"in_the_pure_crystal": 5.0}, "1.5 THz": {"by_their_mass_alone": 3.1}, "2 THz": {"by_their_mass_alone": 18, "in_the_pure_crystal": 44}, "3 THz": {"in_the_pure_crystal": 70}, "4 THz": {"by_their_mass_alone": 3.4}}}, "lowest_resonance": {"frequency_THz": 1.4}, "the_guest's_neighbours": [{"to": "4 As", "distance_Å": 2.67, "stretching_constant_eV_per_Å2": 5.3}], "Ga's_neighbours_in_the_pure_crystal": [{"to": "4 As", "distance_Å": 2.46, "stretching_constant_eV_per_Å2": 5.9}], "principal_stiffnesses_against_moving_that_atom_alone_eV_per_Å2": {"Sb": [9.3, 9.3, 9.3], "Ga in the pure crystal": [9.3, 9.3, 9.3]}}}, "structure": {"host": {"cell_in_Å": {"r²SCAN": {"a": 5.672}, "HSE06": {"a": 5.667}, "PBEsol": {"a": 5.683}}, "sites_in_r²SCAN": [["Ga", "4a", 0.0, 0.0, 0.0], ["As", "4c", 0.25, 0.25, 0.25]], "starting_structure": "a measured one from the Crystallography Open Database"}, "the_guest's_place_in_r²SCAN_as_fractions_of_the_cell": [0.0, 0.0, 0.0], "nearby_atoms_in_r²SCAN_in_Å_from_the_guest_with_x_along_a_and_y_in_the_plane_of_a_and_b": [["Sb", 0.0, 0.0, 0.0], ["As", 1.55, 1.55, 1.55], ["As", -1.55, -1.55, 1.55], ["As", -1.55, 1.55, -1.55], ["As", 1.55, -1.55, -1.55], ["Ga", 2.89, 2.89, -0.03], ["Ga", -2.89, -2.89, -0.03], ["Ga", -2.89, -0.03, -2.89], ["Ga", 0.03, 2.89, -2.89], ["Ga", 2.89, -0.03, 2.89], ["Ga", 0.03, -2.89, 2.89], ["Ga", 2.89, -2.89, 0.03], ["Ga", -0.03, -2.89, -2.89], ["Ga", 2.89, 0.03, -2.89], ["Ga", -2.89, 2.89, 0.03], ["Ga", -2.89, 0.03, 2.89], ["Ga", -0.03, 2.89, 2.89]]}, "notes": {"on all the methods": ["These values are for this defect alone, spread at random, with no clusters or precipitates. The higher concentrations may be far more than the crystal can dissolve.", "A charged defect comes with free carriers or with other defects that balance its charge, and their own scattering is left out, as is any heat that carriers conduct. For a shallow dopant, the free carriers can scatter more than the dopant does.", "The charge's pull on the ions is included only within the supercell. In 16 tests in r²SCAN, carrying it on to 11 Å by Coulomb's law typically raised the added resistivity by about 10% (from −4 to +21%), so it's probably a little low here, unless other charges screen that pull. The rates at the lowest frequencies typically rose by half, and at most nearly threefold, while some others fell. In 56 more tests it moved the lowest resonance by over 10% in about a tenth, and at most by a factor of two.", "Scattering by the defect's spin, or by its hopping between equivalent distortions, is left out.", "Spin–orbit coupling is left out.", "In r²SCAN, the added resistivity at 1e20 per cm³ changes by 1.1% without the finest mesh of wavevectors, by relaxation times, and by 1.3% if the second neighbours' own force constants come from the strain alone.", "In the small supercell, one k-point leaves a force of up to 0.20 eV/Å in r²SCAN on the structure that was relaxed with several. So the defect feels its periodic images strongly there, and the other methods' differences from r²SCAN are less sure.", "The pure crystal's own force constants and scattering rates were calculated once beforehand, in 113 core-hours, which the runs below leave out.", "VASP prints its BRMIX warning once in a charged cell's first, rough run, since that starts from neutral atoms' density. That one is harmless."], "on r²SCAN": ["Left free, it lost some of the symmetry of r²SCAN's structure in the small supercell, but gained only 3 meV by that. The single k-point lacks that symmetry too and is the likely cause, so it was relaxed again with the symmetry held, and that is the structure used."], "on HSE06": ["Force constants that should be equal differ from their mean by up to 0.42 eV/Å², or 3.8% of a host atom's stiffness, so they are rough.", "Left free, it lost some of the symmetry of r²SCAN's structure in the small supercell, but gained under 1 meV by that. The single k-point lacks that symmetry too and is the likely cause, so it was relaxed again with the symmetry held, and that is the structure used."], "on PBEsol": ["Left free, it lost some of the symmetry of r²SCAN's structure in the small supercell, but gained only 1 meV by that. The single k-point lacks that symmetry too and is the likely cause, so it was relaxed again with the symmetry held, and that is the structure used."]}, "run_times": ["r²SCAN relaxation in VASP, 4 runs (64 to 216 atoms): 775 to 1,844 s each on 32 vCPUs (AMD EPYC, Intel Xeon).", "r²SCAN relaxation in VASP (64 atoms): 147 s on 16 vCPUs (Intel Xeon).", "r²SCAN force constants in VASP, 4 runs (64 atoms): 1,267 to 1,518 s each on 16 vCPUs (AMD EPYC, Intel Xeon).", "the change in the force constants, and the supercell's stability, 14 runs: 1 to 4 s each on 4 vCPUs (AMD EPYC, Intel Xeon).", "r²SCAN force constants in VASP, 2 runs (216 atoms): 1,799 to 3,097 s each on 32 vCPUs (Intel Xeon).", "the change in the force constants, matched between the supercells, 3 runs: 4 to 5 s each on 4 vCPUs (Intel Xeon).", "the T-matrix, and the Boltzmann equation in phono3py, 3 runs: 294 to 616 s each on 16 vCPUs (Intel Xeon).", "the scattering's phase shifts, for any resonances, 3 runs: 59 to 73 s each on 16 vCPUs (AMD EPYC, Intel Xeon).", "HSE06 relaxation in VASP, 2 runs (64 atoms): 651 to 806 s each on 16 vCPUs (Intel Xeon).", "HSE06 single point, with the orbitals' phases, in VASP (64 atoms): 556 s on 16 vCPUs (AMD EPYC).", "HSE06 force constants in VASP, 5 runs (64 atoms): 1,301 to 1,707 s each on 16 vCPUs (AMD EPYC, Intel Xeon).", "PBEsol relaxation in VASP, 2 runs (64 atoms): 159 to 189 s each on 16 vCPUs (AMD EPYC).", "PBEsol force constants in VASP, 2 runs (64 atoms): 458 to 664 s each on 16 vCPUs (AMD EPYC)."]}